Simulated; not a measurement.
{"formula": "C22H24Cl2Cu2F2N4O12", "space_group": "P-1", "property": "orbital make-up of the electronic states", "method": {"name": "r²SCAN+rVV10, with Löwdin's projections of the states", "program": "our DFT code", "known_error": "In our tests on 61 crystals, our DFT code and VASP agreed within 0.05 eV on a centre and 1 point on a share nine times in ten, but another choice of orbitals often changes a share by 10 to 60% of itself, and typically moves a centre by 0.1 eV, or by 0.3 for an early metal's d and 0.7 for a metal's p."}, "notes": ["Our DFT code projects the states on free atoms' orbitals, made orthogonal by Löwdin's method, and our own script averages over energy, so counts and shares are approximate.", "A shell's centre is the mean energy of the middle 80% of its filled states, over all its element's atoms, and its marks are the means around their 10% and 90% points. Its count includes its share of the bonds, so a formally empty shell has one too.", "What a shell has below the lowest energy that is counted, as in the 2s bands of N, O and F, is left out, so its count can be short.", "Energies are from the valence-band top, and states are counted down to −12 eV. A shell may have gaps between its marks, so its centre is a mean and needn't be a level. Weight in a distant band can pull a mark far out, and the centre too.", "The shares of the highest filled and the lowest empty state are means over any states that are degenerate with them. Those within 0.3 eV can differ, since a flatter band nearby can outweigh that state.", "The rest of the states lies in shells that aren't named, such as most elements' outer s, or in no orbital, as between the atoms. Most metals' empty p shells aren't projected on, so their neighbours' counts and shares take in part of that weight.", "The remaining notes are on the crystal's structure and ground state.", "Without a U, the gap in r²SCAN+rVV10 of a compound with moments on an open d shell can be several times too narrow.", "r²SCAN+rVV10 can choose the wrong magnetic order, or give one to a crystal that really has none."], "structure": {"cell": {"a": 7.707, "b": 8.056, "c": 10.515, "alpha": 100.87, "beta": 96.95, "gamma": 96.69}, "sites": [["N", "2i", 0.0971, 0.3075, 0.2283], ["N", "2i", 0.1976, 0.8992, 0.7669], ["H", "2i", 0.0228, 0.6951, 0.1675], ["H", "2i", 0.0686, 0.2014, 0.696], ["H", "2i", 0.0687, 0.4488, 0.4139], ["H", "2i", 0.0913, 0.5385, 0.7194], ["H", "2i", 0.0646, 0.8338, 0.5778], ["H", "2i", 0.1374, 0.7208, 0.3292], ["H", "2i", 0.1994, 0.9991, 0.3363], ["H", "2i", 0.2486, 0.7232, 0.6024], ["H", "2i", 0.316, 0.4901, 0.2909], ["H", "2i", 0.3388, 0.8208, 0.1432], ["H", "2i", 0.4449, 0.9777, 0.7277], ["H", "2i", 0.4157, 0.5025, 0.7851], ["Cu", "2i", 0.0168, 0.9038, 0.8712], ["C", "2i", 0.0128, 0.6236, 0.6759], ["C", "2i", 0.0538, 0.7793, 0.264], ["C", "2i", 0.1377, 0.7706, 0.6462], ["C", "2i", 0.2532, 0.3757, 0.2196], ["C", "2i", 0.2932, 0.1792, 0.0082], ["C", "2i", 0.348, 0.9954, 0.7947], ["C", "2i", 0.3586, 0.3131, 0.1192], ["C", "2i", 0.3649, 0.6555, 0.9635], ["C", "2i", 0.4023, 0.1306, 0.9114], ["C", "2i", 0.4248, 0.784, 0.0715], ["C", "2i", 0.4679, 0.6048, 0.8687], ["O", "2i", 0.1311, 0.102, 0.9952], ["O", "2i", 0.1471, 0.9369, 0.2487], ["O", "2i", 0.2547, 0.0834, 0.5146], ["O", "2i", 0.2962, 0.3862, 0.5648], ["O", "2i", 0.4487, 0.2377, 0.4067], ["O", "2i", 0.4737, 0.7628, 0.3681], ["Cl", "2i", 0.3828, 0.2373, 0.5297], ["F", "2i", 0.1976, 0.5738, 0.9511]], "relaxed_in": "r²SCAN+rVV10", "starting_structure": "a measured one from the Crystallography Open Database"}, "values": {"filled_shells": {"N 2p": {"electrons_per_atom": 3.5, "centre_eV": -5.24, "lower_mark_eV": -9.4, "upper_mark_eV": -1.3}, "H 1s": {"electrons_per_atom": 0.6, "centre_eV": -5.91, "lower_mark_eV": -9.7, "upper_mark_eV": -2.8}, "Cu 3d": {"electrons_per_atom": 9.3, "centre_eV": -2.51, "lower_mark_eV": -5.2, "upper_mark_eV": -0.9}, "C 2p": {"electrons_per_atom": 2.6, "centre_eV": -5.79, "lower_mark_eV": -9.6, "upper_mark_eV": -2.1}, "O 2p": {"electrons_per_atom": 4.7, "centre_eV": -4.34, "lower_mark_eV": -8.7, "upper_mark_eV": -1.6}, "Cl 3p": {"electrons_per_atom": 1.4, "centre_eV": -8.59, "lower_mark_eV": -8.8, "upper_mark_eV": -6.8}, "F 2p": {"electrons_per_atom": 5.2, "centre_eV": -6.41, "lower_mark_eV": -9.6, "upper_mark_eV": -3.8}}, "shares_within_0.3_eV_of_the_valence_band_top_percent": {"Cu 3d": 31, "N 2p": 23, "C 2p": 18, "O 2p": 14, "H 1s": 5, "F 2p": 1, "the rest": 8}, "shares_within_0.3_eV_of_the_conduction_band_bottom_percent": {"C 2p": 38, "Cu 3d": 27, "N 2p": 19, "O 2p": 6, "H 1s": 3, "the rest": 6}, "shares_of_the_highest_filled_state_percent": {"Cu 3d": 37, "N 2p": 27, "O 2p": 12, "C 2p": 7, "H 1s": 6, "the rest": 10}, "shares_of_the_lowest_empty_state_percent": {"Cu 3d": 52, "N 2p": 18, "O 2p": 12, "C 2p": 5, "H 1s": 4, "the rest": 8}}, "ground_state": {"method": "r²SCAN+rVV10", "program": "our DFT code", "energy_above_hull_meV_per_atom": 488, "magnetic_order": "antiferromagnetic"}, "notes_on_the_results": {"notes": ["The remaining notes are on the crystal's structure and ground state.", "Its volume ends 7% smaller than in the measured structure from which it began. The calculation leaves out thermal and zero-point expansion."]}, "run_times": {"this_property": ["Our DFT code, r²SCAN+rVV10 single point with density of states (68 atoms, 48 k-points, 336-point k-mesh for the density of states, spin-polarised): 18 min on 16 vCPUs (Intel Xeon)."]}}